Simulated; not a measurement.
{"material": "amorphous SiO₂/largely crystalline HfO₂ with an oxide layer of Na", "family": "dipole layers between amorphous silica and largely crystalline hafnia", "design": {"dopant": "Na", "codopant": null, "share": 50}, "added_cations_1e14_per_cm2": {"Na": 7.26}, "method": "Learned potentials made this structure. NEP89 quenched the two films, and PET-MAD relaxed them, and then, with every mass set to 25 u, melted the middle of the stack at 5000 K, held it at 3200 K for 4.5 ps, cooled it to 1400 K in 9 ps and then to 100 K, and relaxed it. r²SCAN at 500 eV (PAW, Γ point, dipole correction) then relaxed it for up to 12 steps, towards 0.12 eV/Å. Atoms tagged 0 stayed where the potentials put them, and those tagged 2 moved as one body. The undoped stacks' and crystalline oxides' values were calculated beforehand in the DFT code, with the same PAW files. A threshold shift is the vacuum step of a blank, which is the same stack with a layer of HfO₂, less this stack's.", "check_against_measurements": "This method missed its check: for six elements, differences between mean shifts were 0.32 V off, where 0.25 was allowed and predicting no change gives 0.44. That supports a large change's direction, and not its size. The other quantities are unchecked. No measured shift was compared for Na.", "limits": "There is no silicon channel, gate metal or fixed charge, and the layer was put at the interface by hand. The potentials have no explicit long-range electrostatics. PET-MAD's energies favour large dipoles more than r²SCAN's do, so it probably exaggerates differences between layers. The slab's free faces can set its gap. The melt's height is fixed by an assumed volume for each oxide, which the added thickness mostly repeats.", "note": "This is one small glass. Its step scatters from glass to glass by 0.6 to 1.2 V, depending on the layer, so only the mean of many is a prediction. A state's shares are as the DFT code divides it among the atoms, and another division would give other shares.", "zero_of_the_shifts": "The blank only adds HfO₂ to HfO₂, which should shift nothing, yet its vacuum step lies 0.26 ± 0.05 V from that of the stack with no layer, for an unknown cause. So the zero of these shifts is unsure by about that much, and those from the blank were mostly more negative than the measured ones.", "threshold_shift_of_all_cells_V": {"mean": -1.595, "standard_error": 0.097, "cells": 127, "mean_from_the_stack_with_no_layer": -1.33}, "r2SCAN": {"vacuum_step_hafnia_less_silica_eV": 0.401, "slab_gap_eV": 3.588, "highest_filled_state_shares": {"O": 0.95, "Si": 0.0, "Hf": 0.05, "Na": 0.0}, "lowest_empty_state_shares": {"O": 0.65, "Si": 0.22, "Hf": 0.01, "Na": 0.12}, "threshold_shift_V": -1.753, "largest_force_left_eV_per_angstrom": 0.09, "dopants": {"Na": {"effective_coordination_number": 3.64, "oxygen_bond_angstrom": 2.331, "share_of_its_oxygens_on_Si": 0.46, "share_of_its_oxygens_on_Hf": 0.58}}, "Si_O_Si_bridges": 46, "oxygens_on_one_Si": 4, "O_O_bonds": 0}, "structure_from_the_learned_potentials": {"cell_angstrom": [10.5, 10.5, 28.0], "elements": "O O O O Si O O Si O Si O Si O O O O O Si Si O O Si Si Si O Si O O O Si O O O Si Si O O O Si O Si O O Si O Si O O Si O O O O O Si O O O O O O Si O Si Si O O O Si O O Si O O Hf O O O O O Hf O Hf Hf O O O Hf Hf O Hf Hf O O Hf Hf O O O O O O O O O Hf O O Hf Hf O O O O O O O Hf O O O Hf Hf Hf O Hf Hf O O O Hf O O O Hf O O O Hf O Hf O Hf O Na Na Na Na O Na O O O Na Na Na", "tags": "111010101100111010101010011111110101000001110000000000011001110011110001112212122212112122222111111122121221212212112121112111222212211221112122111111111111", "positions_angstrom": [[2.969, 5.28, 11.727], [7.881, 8.06, 9.944], [8.757, 0.309, 11.086], [5.884, 2.443, 5.545], [0.653, 2.008, 11.507], [0.564, 1.267, 5.46], [7.098, 2.428, 12.005], [8.22, 1.629, 8.345], [9.023, 5.89, 9.066], [4.118, 5.29, 10.58], [4.979, 0.571, 7.31], [3.121, 4.092, 7.728], [5.571, 0.826, 9.95], [0.376, 9.607, 9.672], [9.04, 6.314, 11.55], [8.508, 2.124, 5.305], [9.748, 8.672, 11.895], [9.2, 8.319, 5.922], [1.276, 8.369, 9.058], [8.0, 7.351, 5.316], [4.486, 2.186, 11.955], [5.835, 0.018, 8.563], [8.38, 7.813, 11.56], [1.862, 1.843, 8.822], [3.276, 1.653, 5.676], [4.226, 7.875, 9.07], [8.377, 2.374, 9.746], [3.44, 4.804, 9.182], [0.488, 4.788, 10.948], [1.551, 4.614, 12.215], [9.685, 2.519, 12.057], [0.674, 7.067, 9.812], [7.012, 6.582, 7.593], [10.073, 5.967, 10.309], [3.934, 6.487, 6.214], [2.827, 8.528, 9.526], [9.583, 1.3, 7.542], [5.411, 6.386, 5.52], [4.66, 1.943, 6.494], [0.157, 7.94, 5.273], [6.974, 6.236, 5.992], [0.742, 0.419, 11.962], [3.129, 1.656, 9.797], [8.4, 1.894, 11.259], [1.915, 0.639, 7.73], [9.534, 1.0, 5.938], [1.792, 3.168, 7.859], [2.84, 7.321, 5.355], [8.152, 7.243, 8.553], [7.395, 0.229, 8.157], [2.162, 9.77, 5.469], [4.149, 7.168, 7.656], [7.429, 4.682, 5.673], [3.195, 5.057, 6.44], [1.643, 8.293, 5.852], [5.802, 3.676, 13.8], [4.663, 6.821, 10.26], [9.048, 9.944, 5.671], [7.467, 2.858, 7.587], [7.185, 8.014, 12.562], [5.418, 4.51, 11.257], [4.189, 1.004, 10.867], [4.41, 3.12, 7.584], [1.981, 0.748, 6.085], [5.671, 3.201, 12.27], [0.63, 1.972, 9.887], [5.409, 8.989, 8.937], [1.757, 2.927, 12.218], [7.337, 3.072, 5.979], [9.196, 7.953, 7.525], [1.437, 8.235, 7.449], [10.182, 9.985, 11.098], [3.817, 10.196, 11.643], [7.348, 8.748, 19.09], [2.232, 0.535, 22.299], [0.479, 6.934, 22.724], [2.649, 0.66, 18.0], [2.235, 9.782, 20.715], [0.574, 2.421, 16.525], [5.732, 9.789, 20.712], [9.231, 0.536, 22.297], [5.732, 7.262, 20.912], [9.397, 2.498, 17.54], [5.732, 0.539, 22.296], [6.173, 7.368, 16.437], [8.228, 2.443, 15.789], [5.732, 2.012, 20.906], [4.176, 0.625, 16.544], [7.483, 8.376, 21.195], [7.482, 4.494, 22.669], [5.731, 5.788, 22.3], [0.483, 3.121, 21.197], [3.983, 4.493, 22.672], [0.367, 2.906, 19.022], [6.321, 2.586, 15.555], [2.155, 2.771, 17.903], [2.918, 9.826, 15.72], [7.091, 5.921, 18.714], [8.411, 0.59, 18.151], [2.227, 4.718, 17.446], [0.482, 4.491, 22.669], [9.232, 7.257, 20.903], [3.843, 8.086, 19.101], [7.485, 6.936, 22.722], [0.557, 8.775, 19.09], [7.483, 3.126, 21.195], [2.232, 7.254, 20.909], [6.171, 4.418, 16.561], [3.981, 8.374, 21.199], [9.244, 5.685, 18.965], [7.482, 9.744, 22.67], [0.48, 9.741, 22.666], [7.476, 3.058, 19.114], [2.232, 2.005, 20.908], [2.116, 7.414, 17.108], [8.346, 5.74, 14.741], [3.98, 6.934, 22.727], [5.732, 4.078, 18.571], [9.233, 2.007, 20.908], [9.031, 7.249, 17.516], [3.979, 3.172, 19.085], [2.505, 6.31, 18.692], [3.981, 3.125, 21.197], [5.676, 7.599, 18.373], [5.806, 1.912, 17.553], [1.771, 9.38, 17.398], [2.231, 5.785, 22.301], [5.731, 4.54, 20.714], [3.981, 1.684, 22.723], [3.983, 9.743, 22.672], [6.528, 0.504, 18.849], [7.481, 1.686, 22.721], [9.229, 9.785, 20.712], [5.618, 0.785, 15.077], [7.627, 5.95, 16.459], [9.233, 4.534, 20.711], [0.482, 1.683, 22.727], [9.142, 4.553, 17.338], [9.312, 9.154, 18.295], [0.573, 6.093, 19.195], [9.232, 5.787, 22.295], [3.519, 2.494, 16.205], [0.483, 8.371, 21.194], [2.234, 4.533, 20.716], [2.587, 9.972, 13.467], [5.548, 8.869, 11.426], [0.563, 5.993, 16.019], [9.468, 3.883, 14.221], [1.115, 4.939, 13.695], [1.924, 2.951, 14.713], [10.451, 9.717, 16.767], [4.556, 5.802, 18.342], [5.438, 9.837, 17.72], [4.019, 5.332, 16.092], [6.998, 5.769, 13.035], [6.589, 9.108, 14.866]]}, "structure_after_r2SCAN": {"cell_angstrom": [10.5, 10.5, 28.0], "elements": "O O O O Si O O Si O Si O Si O O O O O Si Si O O Si Si Si O Si O O O Si O O O Si Si O O O Si O Si O O Si O Si O O Si O O O O O Si O O O O O O Si O Si Si O O O Si O O Si O O Hf O O O O O Hf O Hf Hf O O O Hf Hf O Hf Hf O O Hf Hf O O O O O O O O O Hf O O Hf Hf O O O O O O O Hf O O O Hf Hf Hf O Hf Hf O O O Hf O O O Hf O O O Hf O Hf O Hf O Na Na Na Na O Na O O O Na Na Na", "tags": "111010101100111010101010011111110101000001110000000000011001110011110001112212122212112122222111111122121221212212112121112111222212211221112122111111111111", "positions_angstrom": [[3.05, 5.277, 11.662], [7.91, 8.075, 9.925], [8.759, 0.31, 11.078], [5.884, 2.443, 5.545], [0.652, 2.025, 11.471], [0.564, 1.267, 5.46], [7.084, 2.396, 11.962], [8.22, 1.629, 8.345], [9.042, 5.89, 9.02], [4.17, 5.303, 10.5], [4.979, 0.571, 7.31], [3.121, 4.092, 7.728], [5.568, 0.836, 9.936], [0.384, 9.626, 9.649], [9.073, 6.327, 11.494], [8.508, 2.124, 5.305], [9.791, 8.676, 11.87], [9.2, 8.319, 5.922], [1.29, 8.394, 9.053], [8.0, 7.351, 5.316], [4.485, 2.244, 11.905], [5.835, 0.018, 8.563], [8.421, 7.822, 11.544], [1.862, 1.843, 8.822], [3.276, 1.653, 5.676], [4.236, 7.894, 9.06], [8.389, 2.375, 9.735], [3.428, 4.848, 9.133], [0.538, 4.8, 10.846], [1.608, 4.641, 12.104], [9.695, 2.542, 12.016], [0.693, 7.086, 9.78], [7.012, 6.582, 7.593], [10.094, 5.98, 10.26], [3.934, 6.487, 6.214], [2.843, 8.558, 9.509], [9.583, 1.3, 7.542], [5.411, 6.386, 5.52], [4.66, 1.943, 6.494], [0.157, 7.94, 5.273], [6.974, 6.236, 5.992], [0.747, 0.442, 11.926], [3.14, 1.695, 9.77], [8.407, 1.897, 11.251], [1.915, 0.639, 7.73], [9.534, 1.0, 5.938], [1.792, 3.168, 7.859], [2.84, 7.321, 5.355], [8.152, 7.243, 8.553], [7.395, 0.229, 8.157], [2.162, 9.77, 5.469], [4.149, 7.168, 7.656], [7.429, 4.682, 5.673], [3.195, 5.057, 6.44], [1.643, 8.293, 5.852], [5.832, 3.897, 13.603], [4.692, 6.844, 10.231], [9.048, 9.944, 5.671], [7.467, 2.858, 7.587], [7.208, 8.079, 12.501], [5.482, 4.483, 11.039], [4.185, 1.046, 10.851], [4.41, 3.12, 7.584], [1.981, 0.748, 6.085], [5.694, 3.252, 12.153], [0.617, 1.965, 9.851], [5.428, 8.989, 8.914], [1.778, 2.956, 12.113], [7.337, 3.072, 5.979], [9.196, 7.953, 7.525], [1.437, 8.235, 7.449], [10.189, 10.0, 11.079], [3.791, 10.228, 11.59], [7.576, 9.015, 18.664], [2.473, 0.794, 21.889], [0.721, 7.193, 22.313], [2.922, 0.889, 17.643], [2.477, 10.041, 20.305], [0.797, 2.584, 16.219], [5.974, 10.048, 20.301], [9.472, 0.796, 21.887], [5.974, 7.521, 20.502], [9.612, 2.725, 17.221], [5.973, 0.798, 21.885], [6.417, 7.582, 16.03], [8.481, 2.622, 15.449], [5.973, 2.271, 20.495], [4.396, 0.85, 16.16], [7.725, 8.635, 20.785], [7.724, 4.753, 22.258], [5.973, 6.048, 21.89], [0.725, 3.381, 20.787], [4.225, 4.752, 22.262], [0.597, 3.167, 18.66], [6.578, 2.766, 15.283], [2.388, 2.98, 17.583], [3.16, 10.027, 15.38], [7.331, 6.199, 18.315], [8.643, 0.818, 17.759], [2.431, 4.919, 17.094], [0.724, 4.751, 22.258], [9.474, 7.516, 20.492], [4.063, 8.338, 18.676], [7.727, 7.195, 22.312], [0.777, 9.022, 18.693], [7.724, 3.385, 20.784], [2.474, 7.514, 20.499], [6.452, 4.636, 16.204], [4.222, 8.633, 20.789], [9.483, 5.918, 18.564], [7.724, 10.003, 22.26], [0.722, 10.0, 22.256], [7.785, 3.385, 18.693], [2.474, 2.264, 20.497], [2.323, 7.627, 16.723], [8.529, 5.91, 14.341], [4.222, 7.194, 22.317], [5.986, 4.343, 18.197], [9.475, 2.267, 20.497], [9.276, 7.493, 17.102], [4.229, 3.425, 18.686], [2.735, 6.524, 18.298], [4.223, 3.384, 20.787], [5.899, 7.81, 17.948], [6.058, 2.108, 17.21], [2.038, 9.587, 17.085], [2.473, 6.044, 21.89], [5.973, 4.799, 20.303], [4.223, 1.944, 22.313], [4.225, 10.002, 22.262], [6.757, 0.627, 18.456], [7.723, 1.945, 22.31], [9.471, 10.044, 20.302], [5.846, 1.014, 14.699], [7.885, 6.188, 16.067], [9.475, 4.793, 20.301], [0.724, 1.942, 22.316], [9.417, 4.801, 16.918], [9.56, 9.393, 17.852], [0.8, 6.356, 18.814], [9.473, 6.047, 21.884], [3.767, 2.74, 15.858], [0.725, 8.63, 20.784], [2.476, 4.793, 20.306], [2.463, 9.862, 13.313], [5.585, 8.983, 11.418], [0.816, 6.121, 15.708], [9.675, 4.041, 14.097], [1.209, 5.02, 13.569], [2.087, 2.951, 14.454], [10.744, 9.954, 16.37], [4.788, 6.03, 17.9], [5.674, 10.027, 17.276], [4.199, 5.221, 15.685], [6.897, 5.859, 12.935], [6.732, 9.353, 14.626]]}, "run_times": ["melt and quench of 2 cells with the learned potential PET-MAD, 64 runs (156 atoms): 2,113 to 5,849 s each on 4 vCPUs (AMD EPYC, Intel Xeon).", "r²SCAN relaxation, 127 runs (156 atoms): 108 to 734 s each on 16 vCPUs (AMD EPYC, Intel Xeon).", "HSE06 single point, 4 runs (156 atoms): 373 to 751 s each on 16 vCPUs (AMD EPYC, Intel Xeon)."]}